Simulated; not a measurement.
{"material": "amorphous Si₂₁Te₇₉", "nominal_atomic_percent": {"Si": 21.0, "Te": 79.0}, "how_its_cells_were_made": "A learned potential (a NEP) cooled 6 melts of about 100 atoms (starting temperature 1200 K) at 0.7 K/ps, under 0.3 GPa, and another, PET-MAD, annealed them. VASP, in r²SCAN+rVV10 without spin, then relaxed each glass's atoms and volume at 0 K. The melts were cooled under a load, which was chosen to bring six trial glasses near their measured densities. So fast a quench leaves more disorder than a real glass has, and the composition may really crystallise or unmix.", "cell": "Number 6 of 6. One cell's values scatter about the glass's.", "atoms_in_the_cell": {"Si": 21, "Te": 79}, "structure": {"method": "A learned potential's quench, last relaxed in r²SCAN+rVV10 by our DFT code.", "cubic_cell_side_angstrom": 15.343, "positions_angstrom": {"Si": [[4.49, 13.48, 1.62], [7.75, 12.23, 9.22], [0.23, 2.77, 2.69], [6.42, 0.7, 0.01], [7.9, 14.19, 12.55], [4.52, 8.69, 2.27], [7.0, 11.04, 11.13], [10.27, 13.59, 6.42], [14.08, 13.46, 12.3], [13.16, 11.77, 0.17], [1.96, 3.45, 12.06], [4.25, 13.61, 7.46], [11.76, 9.31, 2.61], [8.31, 8.94, 2.49], [14.31, 4.21, 14.58], [12.05, 3.17, 1.91], [2.42, 1.14, 9.74], [9.98, 1.97, 6.19], [0.62, 13.41, 8.92], [10.81, 11.41, 3.1], [4.37, 9.11, 11.15]], "Te": [[14.94, 4.45, 12.09], [13.99, 9.88, 1.62], [4.53, 11.64, 11.16], [3.85, 6.24, 2.16], [8.53, 8.18, 6.61], [0.94, 9.51, 13.13], [6.09, 11.81, 7.36], [10.31, 7.59, 10.53], [6.94, 14.16, 1.64], [12.51, 14.44, 10.59], [5.58, 6.76, 8.13], [1.6, 3.66, 6.42], [12.51, 0.7, 2.26], [4.26, 14.85, 5.25], [1.23, 7.47, 3.21], [13.22, 7.53, 13.04], [1.9, 0.92, 12.23], [0.64, 0.45, 8.09], [8.42, 11.12, 3.79], [14.65, 0.81, 3.95], [6.65, 6.45, 14.11], [14.06, 6.55, 0.18], [3.64, 12.47, 3.82], [10.03, 11.69, 8.24], [3.9, 11.83, 15.15], [10.85, 12.54, 0.82], [15.06, 13.32, 0.61], [3.19, 4.92, 13.61], [8.81, 1.21, 4.11], [13.91, 4.65, 2.88], [4.65, 15.28, 9.34], [13.12, 3.63, 7.83], [8.34, 11.76, 13.13], [8.43, 2.13, 14.89], [12.04, 12.84, 4.76], [9.08, 5.29, 9.21], [8.58, 3.94, 11.59], [11.59, 3.25, 10.14], [13.93, 15.1, 14.19], [5.76, 4.59, 12.23], [8.16, 14.57, 10.06], [1.12, 13.07, 11.39], [5.81, 2.45, 6.91], [3.48, 8.4, 13.42], [10.73, 6.19, 12.84], [6.84, 8.49, 11.04], [11.59, 0.29, 7.22], [15.3, 5.91, 7.02], [11.25, 4.09, 5.62], [13.65, 1.69, 11.23], [8.41, 7.01, 4.16], [11.95, 3.29, 14.68], [9.89, 3.99, 2.83], [5.0, 9.23, 4.68], [3.0, 0.07, 0.96], [11.24, 9.16, 6.44], [4.73, 2.28, 0.98], [14.77, 10.19, 6.97], [13.62, 8.4, 8.66], [2.53, 10.1, 1.54], [2.32, 11.97, 7.71], [7.98, 14.3, 5.68], [6.51, 5.19, 1.21], [2.39, 3.39, 3.79], [2.8, 3.64, 9.68], [13.68, 12.46, 8.46], [3.08, 7.89, 9.32], [1.69, 7.94, 5.88], [13.15, 11.21, 13.01], [12.36, 7.66, 4.43], [0.57, 9.48, 10.35], [6.46, 9.35, 0.79], [10.18, 8.36, 0.88], [6.44, 4.22, 4.93], [9.83, 0.11, 13.6], [4.6, 6.41, 5.57], [5.62, 15.1, 13.15], [8.3, 2.39, 8.15], [0.68, 2.62, 0.22]]}}, "density": {"method": "The volume that VASP's r²SCAN+rVV10 gave after the learned potential's quench.", "known_error": "It was about 4% under the measured density in 32 chalcogenide glasses and films.", "g_per_cm3": 4.91}, "thermal_conductivity": {"method": "Calculated by the harmonic theory of Allen and Feldman, in r²SCAN+rVV10 without spin, by our plane-wave PAW DFT code. That relaxed the cell's atoms again at its volume, to 0.003 eV/Å, and found its force constants by perturbation theory, at 300 eV and Γ. They were interpolated to 4×4×4 wavevectors. The long-ranged forces of the Born charges are left out in this cell, where the filled and empty levels at that k-point, which may be a defect's, lie within 0.5 eV, and the levels there are smeared by 0.05 eV. A mode's diffusivity sums its couplings to the others by the heat flux, and we gave that sum's delta function a Gaussian's standard deviation of 0.29 meV, which is four spacings of the lower half of the modes. The modes have Bose–Einstein statistics, and the structure is frozen at every temperature. Anharmonicity, the long free paths of sound waves, any electrons' heat and a film's interfaces are left out.", "known_error": "It usually reads low, and it failed its check on changes. For about 35 chalcogenide glasses and films at room temperature, it gave a median of about 0.75 of the measured value, and 0.6 to 1.15 for eight in ten. Most bulk selenides read about 0.7, as did Ge₂Sb₂Te₅, the best-measured film, while one laboratory's films and two Te-rich glasses mostly read high. It followed the changes among bulk Ge–Ga–Se glasses, but among like tellurides it did worse than assuming none. Other temperatures are unchecked, and many such glasses soften or crystallise below 600 K.", "at_300_k_w_per_m_k": 0.116, "along_x_y_and_z_at_300_k_w_per_m_k": [0.113, 0.118, 0.118], "by_temperature_w_per_m_k": {"100 K": 0.109, "150 K": 0.113, "200 K": 0.115, "250 K": 0.116, "300 K": 0.116, "400 K": 0.117, "500 K": 0.117, "600 K": 0.117}}, "run_times": ["r²SCAN+rVV10 relaxation, perturbation theory and Allen–Feldman sums in our DFT code (100 atoms): 3,115 s on 16 vCPUs (AMD EPYC)."]}